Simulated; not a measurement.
{"formula": "La5MgSn3", "space_group": "P6_3/mcm", "property": "Mössbauer parameters", "of": {"nucleus": "119Sn"}, "method": {"name": "r²SCAN", "program": "dft", "known_error": "In our tests its isomer shifts missed 27 measured ones by 0.12 mm/s on average, and its splittings were typically a quarter off, and too large for tin(II)."}, "notes": ["The parameters are for atoms at rest. Velocities are for the γ ray of 23.87 keV. The splitting has the sign of eQVzz, for the excited level's tabulated quadrupole moment Q of −132 mb (Stone, IAEA, INDC(NDS)-0833, 2021).", "The hyperfine field rests on the calculated magnetic order, leaves out its orbital and dipolar parts, and isn't given as a value. At Sb in Pd₂MnSb it was 15% too large (Phys. Rev. C 13, OSTI 7362589).", "The isomer shift is against CaSnO₃ or SnO₂, from the density at the nucleus by a straight line that is fitted to the measured shifts of 27 sites. How well it ranks similar crystals hasn't been tested.", "Spin–orbit coupling is left out, which can move the gradients at and beside Sn. In our tests it moved some heavy elements' by next to nothing, and Bi's in Bi₂Se₃ by over half.", "The gradients are those of the magnetic state, whose order, uneven filling of the orbitals or slight distortion can give a site a gradient or an asymmetry that the structure's symmetry forbids.", "The remaining notes are on the crystal's structure and ground state.", "r²SCAN can give a metal moments that are too large, or that the real one lacks, and can choose the wrong order."], "structure": {"cell": {"a": 9.832, "c": 6.861}, "sites": [["La", "4d", "1/3", "2/3", 0], ["La", "6g", 0.2986, 0, 0.25], ["Mg", "2b", 0, 0, 0], ["Sn", "6g", 0.6395, 0, 0.25]], "relaxed_in": "r²SCAN", "starting_structure": "a calculated one from the Alexandria database"}, "values": {"sites": {"Sn": {"isomer_shift_mm_per_s": 1.9, "quadrupole_splitting_mm_per_s": 0.55, "Vzz_1e21_V_per_m2": -6.49, "asymmetry": 0.42, "Vzz_axis": "at right angles to c", "contact_hyperfine_field_T": null}}}, "ground_state": {"method": "r²SCAN", "program": "dft", "energy_above_hull_meV_per_atom": 35, "magnetic_order": "ferromagnetic"}, "notes_on_the_results": {"notes": ["At Sn the calculation gives a contact hyperfine field of −6.5 T, counted as positive along the crystal's net spin moment.", "By Löwdin's projections, Sn's valence shell holds 1.40 s and 3.14 p electrons, of which the p orbital along the axis of Vzz holds 1.06 electrons, and the two across it 1.04 each on average. These counts move charge from anions to cations, so they compare only between sites with like neighbours, and to about 0.03 electron. In our tests an imbalance of under 0.2 electron followed the gradient poorly. In a few test crystals an s electron was worth about +3.6 mm/s of shift, and a p electron −0.4."]}, "run_times": {"this_property": ["r²SCAN single point with electric field gradients, 2 runs (18 atoms, spin-polarised): 41 s (175 k-points) and 1.8 min (490 k-points) on 16 vCPUs (AMD EPYC).", "r²SCAN single point (18 atoms, 175 k-points, spin-polarised): 56 s on 16 vCPUs (AMD EPYC).", "Together these used 55 vCPU-minutes."]}}